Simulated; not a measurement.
{"formula": "CdReO4I", "space_group": "C2/m", "property": "refractive index and optical absorption", "method": {"name": "r²SCAN by independent particles, moved to HSE06's gap, without excitons, local fields, phonons or spin–orbit coupling", "program": "dft", "known_error": "In our tests on 54 crystals with direct gaps over 1.2 eV, it missed the refractive index measured below the gap by 3% on average, while Abbe numbers were about a quarter too high, and absorption near the edge was often only half the measured."}, "notes": ["If p, d or f levels of Re and I form a band edge, spin–orbit coupling mixes them, which can brighten a weak or forbidden transition, though not one that parity forbids, and can shrink the spread between polarisations.", "The onsets share the error of HSE06's gap. In our tests on 25 oxides of early transition metals to which it gave 2 to 4 eV, HSE06 missed the measured gap, mostly an edge of absorption, by 0.4 eV on average, and was usually too wide.", "Coordinates of k are in the reciprocal axes of the conventional cell.", "The remaining notes are on the crystal's structure and ground state.", "The gap of an oxide of Zn, Cd, In or tetravalent Sn in r²SCAN is often half the real one."], "caution": "Some of these results are doubtful; see the notes after them.", "structure": {"cell": {"a": 9.946, "b": 7.399, "c": 10.167, "beta": 119.45}, "sites": [["Cd", "4i", 0.1718, 0, 0.2057], ["Re", "4i", 0.3703, 0, 0.655], ["O", "4i", 0.243, 0, 0.4627], ["O", "4i", 0.4419, 0, 0.3135], ["O", "8j", 0.1628, 0.3109, 0.2659], ["I", "4i", 0.1549, 0, 0.9191]], "relaxed_in": "r²SCAN", "starting_structure": "a calculated one from the Alexandria database"}, "values": {"refractive_index_at_long_wavelengths": 1.93, "electronic_permittivity": 3.72, "refractive_index_at_589_nm": 2.0, "refractive_index_at_589_nm_by_polarisation": {"along b": 1.93, "at 60° from a": 2.01, "at 30° from c": 2.05}, "birefringence_at_long_wavelengths": 0.101, "birefringence_at_589_nm": 0.116, "abbe_number": 18, "onset_of_direct_absorption_at_1_per_μm_eV": 3.23, "onset_above_band_gap_eV": 0.24, "onset_of_direct_absorption_at_10_per_μm_eV": 4.39, "direct_absorption_at_589_nm_per_μm": 0, "efficiency_of_an_ideal_solar_cell_0.5_μm_thick_by_direct_absorption_percent": 2.9}, "ground_state": {"method": "r²SCAN", "program": "dft", "energy_above_hull_meV_per_atom": 14, "magnetic_order": "none"}, "notes_on_the_results": {"notes": ["Every transition is moved up by 0.69 eV, which makes the least direct gap 3.00 eV, as in HSE06. That is also its band gap, to within 0.02 eV.", "The transition across r²SCAN's least direct gap, at a point near k = (0.9, 0, −0.2), is weak: its Kane energy 2|p|²/m is 0.01 eV, as a mean over polarisations. The first transition at that point whose mean Kane energy is 1 eV or more lies 3.01 eV higher.", "Some polarisation reaches 1 per μm at 3.14 eV, and at 3.27 eV all of them do, a spread of 0.13 eV. The first polarisation lies along b and the last at 18° from a, 90° apart.", "Up to 10 eV, the mean ε₂, smoothed by 0.1 eV, has 6 peaks, of which the lowest in energy and the most prominent are 0.81 at 3.8 eV, 8.0 at 6.0 eV, 4.7 at 8.1 eV and 5.3 at 8.9 eV.", "Sunlight (AM1.5G) offers 1.9 mA/cm² above the band gap of 2.99 eV, of which a film 500 nm thick on a mirror, with no reflection at its front, absorbs 1.2. With only the radiative loss of a perfect absorber with that gap, a film's efficiency would be 2.9%.", "Spin–orbit coupling, which is left out, narrows the least direct gap by 0.10 eV, and may move the onsets by as much."]}, "run_times": {"this_property": ["HSE06 single point with band energies (14 atoms, 45 k-points, bands at 8 k-points): 25 s on 16 vCPUs (Intel Xeon).", "r²SCAN single point with independent-particle optics (14 atoms, 63 k-points, 147 bands, k·p interpolation between the k-points): 96 s on 4 vCPUs (Intel Xeon).", "r²SCAN single point with independent-particle optics (14 atoms, 63 k-points, 1 k-point for the optics, 34 empty bands): 34 s on 4 vCPUs (Intel Xeon).", "Together these used 15 vCPU-minutes."]}}